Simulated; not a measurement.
{"formula": "GeSi", "space_group": "F-43m", "property": "a dopant's or impurity's charge states, levels and formation energy", "of": {"defect": "C on Ge's site"}, "series": ["Guests on Ge's site in GeSi (F-43m)", "C on Ge's site in different crystals"], "results": {"r²SCAN": {"method": {"name": "r²SCAN supercell at one k-point, searched from several starting structures in PBEsol, corrected for its size, and set against HSE06's band edges, with the energies of the states that are stable or nearly so from a larger supercell of 128 atoms at four k-points", "program": "VASP 6.6.1 for the supercells and the alignment of the band edges, and our DFT code for the host's permittivities, gap in HSE06 and competing phases, with our own scripts for the search, the relaxations and the size correction", "known_error": "As it's run here, against 16 measured levels of s and p elements on a site (12 in Si or Ge), this method was 0.09 eV off on average, or 7% of the gap (34% at worst), where guessing mid-gap is 31% off. That passed our mark. It gave no value for 2 more. The tests of the method as it's run here weren't blind: the calculation, and our rules for which values count, were refined after results on those cases had been seen, though nothing was fitted to them. Formation energies were checked only for 8 interstitial 3d metals in Si, and were 0.43 eV (16%) from measured ones on average, and mostly too low.", "formation_energies": "They are VASP's, all raised by 0.06 eV, which is our DFT code's difference from it on single points at a charge of 0, each with its own elements. That is because VASP's PAW files here are lighter."}, "values": {"host_band_gap_in_HSE06_eV": 1.09, "stable_charges": [0], "transition_levels": [], "formation_energy_with_fermi_level_at_valence_band_top_eV": {"0": 2.34, "-1": 3.54}, "formation_energy_with_fermi_level_in_mid_gap_eV": 2.34, "growth_for_these_energies": {"favours_the_defect": "most", "chemical_potentials_from_elements_at_0_K_eV": {"C": -0.59, "Ge": 0.0}, "in_equilibrium_with": ["the phases into which the crystal would decompose, in its place", "elemental Ge", "elemental Si", "solid SiC from the Materials Project"]}}, "bader_charges": {"method": "Bader's partition of r²SCAN's density in our DFT code, on VASP's structures and spins, in units of e. They are usually much smaller than formal charges.", "by_the_cell's_charge": {"0": {"guest": -2.39, "atom_that_it_replaces": -0.34, "nearest_neighbours": [{"element": "Si", "count": 4, "mean_charge": 0.8, "in_the_perfect_crystal": 0.34}]}}}, "second_code": {"method": "Our DFT code repeated the stable states in r²SCAN as single points on VASP's structures and spins, with its own PAW files and its own energies of the elements. It then searched each for a lower electronic state, with the spin free and the atoms held. The structures, the band edges, any change in a larger supercell and any hydrogen-like estimate are taken from the first calculation, so those aren't checked.", "formation_energy_from_the_elements_in_mid_gap": {"VASP_eV": 1.7, "dft_eV": 1.75, "difference_as_percent": 3.3}, "search_by_charge": {"0": "It found no state more than 0.05 eV lower."}}}, "HSE06": {"method": {"name": "HSE06 supercell at one k-point, with the atoms relaxed from where r²SCAN left them after a search in PBEsol, and corrected for its size, with r²SCAN's changes of energy in a larger supercell of 128 atoms at four k-points", "program": "Our DFT code, after the semilocal runs in VASP 6.6.1, with our own scripts for the search, the relaxations and the size correction", "known_error": "As it's run here, against 18 measured levels of s and p elements on a site (13 in Si or Ge), this method was 0.08 eV off on average, or 9% of the gap (36% at worst), and mostly too high, where guessing mid-gap is 32% off. That passed our mark. The tests of the method as it's run here weren't blind: the calculation, and our rules for which values count, were refined after results on those cases had been seen, though nothing was fitted to them."}, "values": {"host_band_gap_eV": 1.09, "stable_charges": [0], "transition_levels": []}}, "DD-RSH-CAM": {"method": {"name": "DD-RSH-CAM supercell at one k-point, with the atoms relaxed from where r²SCAN left them after a search in PBEsol, and corrected for its size, with r²SCAN's changes of energy in a larger supercell of 128 atoms at four k-points", "program": "Our DFT code, after the semilocal runs in VASP 6.6.1, with our own scripts for the search, the relaxations and the size correction", "known_error": "As it's run here, against 16 measured levels of s and p elements on a site (13 in Si or Ge), this method was 0.10 eV off on average, or 10% of the gap (42% at worst), and mostly too high, where guessing mid-gap is 31% off. That passed our mark. It gave no value for 2 more. The tests of the method as it's run here weren't blind: the calculation, and our rules for which values count, were refined after results on those cases had been seen, though nothing was fitted to them."}, "values": {"host_band_gap_eV": 1.01, "stable_charges": [0], "transition_levels": []}}}, "formation_energy_from_the_elements_in_mid_gap": {"about": "The guest comes from its element at 0 K, and any atom that it replaces returns to its own, so no compound limits their chemical potentials. The Fermi level is in the middle of HSE06's gap, and each method has its own lowest charge there. The elements have r²SCAN's structures and magnetic orders in each method, but for weak moments and moves worth under 0.05 eV, and any change that r²SCAN found in a larger supercell is added in each. Unless it's noted otherwise, the r²SCAN and rev-vdW-DF2 values are VASP's, shifted by our DFT code's difference from it on single points in r²SCAN. The HSE06 value comes from the same code and supercells as its levels, with no dispersion forces. The rev-vdW-DF2 value comes from single points in VASP on r²SCAN's structures and spins, at each charge within 0.5 eV of the lowest in r²SCAN. HSE06's and rev-vdW-DF2's formation energies haven't been checked against measurements.", "r²SCAN": {"program": "VASP, shifted towards our DFT code", "charge": 0, "energy_eV": 1.75}, "HSE06": {"program": "our DFT code", "charge": 0, "energy_eV": 1.83, "by_charge_with_fermi_level_at_valence_band_top_eV": {"0": 1.83}}, "rev-vdW-DF2": {"program": "VASP, shifted towards our DFT code", "charge": 0, "energy_eV": 1.27}, "agreement": {"on_the_sign": "they agree", "spread_eV": 0.56, "spread_as_percent_of_the_mean_size": 35}}, "explaining_quantities": {"about": "These are for the first supercell, and the charges that came out stable, except those whose energy is only an estimate. Each functional relaxes from the last one's structure, and stops once it's predicted to gain under 8 meV more (16 in r²SCAN, after its first step), so distances may be a few hundredths of an Å off its own minimum, or still the last one's. One k-point can split bonds that should be equal, by as much as 6% for a soft centre in a narrow gap, and so a splitting of that size doesn't show a real distortion. A guest's move off its site may be false too. Orbitals are Kohn–Sham ones at the supercell's one k-point, which misses the band edges, and count from that functional's own valence-band top with no correction for the cell's charge, so they aren't transition levels. The nearest atoms needn't all be bonded.", "host_band_edges_on_r²SCAN's_structure_with_the_mean_potentials_aligned": {"r²SCAN": {"valence_band_top_eV": 0.0, "conduction_band_bottom_eV": 0.78}, "HSE06": {"valence_band_top_eV": -0.21, "conduction_band_bottom_eV": 0.89}}, "host_static_permittivity_in_r²SCAN_principal_values": [13.0, 13.0, 13.0], "r²SCAN": {"moments_and_shares": "within VASP's atomic spheres", "nearest_atoms_of_the_replaced_atom_Å": {"Si": [2.4, 2.4, 2.41, 2.4]}, "by_charge": {"0": {"no_atom_moved_in_this_functional": true, "nearest_atoms_Å": {"Si": [2.03, 2.03, 2.05, 2.05]}, "guest_off_its_site_Å": 0.03, "largest_move_of_a_host_atom_Å": 0.37, "the_cell's_moment_μB": 0, "highest_filled_orbital": {"eV": -0.18, "percent_on_the_guest": 1}, "lowest_empty_orbital": {"eV": 0.95, "percent_on_the_guest": 15}}}}, "HSE06": {"moments_and_shares": "Hirshfeld's and Voronoi's, in our DFT code", "nearest_atoms_of_the_replaced_atom_Å": {"Si": [2.4, 2.4, 2.41, 2.4]}, "by_charge": {"0": {"no_atom_moved_in_this_functional": true, "nearest_atoms_Å": {"Si": [2.03, 2.03, 2.05, 2.05]}, "guest_off_its_site_Å": 0.03, "largest_move_of_a_host_atom_Å": 0.37, "the_cell's_moment_μB": 0, "highest_filled_orbital": {"eV": -0.25, "percent_on_the_guest": 1}, "lowest_empty_orbital": {"eV": 1.36, "percent_on_the_guest": 8}}}}, "DD-RSH-CAM": {"moments_and_shares": "Hirshfeld's and Voronoi's, in our DFT code", "nearest_atoms_of_the_replaced_atom_Å": {"Si": [2.4, 2.4, 2.41, 2.4]}, "by_charge": {"0": {"no_atom_moved_in_this_functional": true, "nearest_atoms_Å": {"Si": [2.03, 2.03, 2.05, 2.05]}, "guest_off_its_site_Å": 0.03, "largest_move_of_a_host_atom_Å": 0.37, "the_cell's_moment_μB": 0, "highest_filled_orbital": {"eV": -0.23, "percent_on_the_guest": 1}, "lowest_empty_orbital": {"eV": 1.25, "percent_on_the_guest": 8}}}}}, "structure": {"host": {"relaxed_in": "r²SCAN", "relaxed_by": "our DFT code", "cell": {"a": 5.547}, "sites": [["Ge", "4a", 0, 0, 0], ["Si", "4c", 0.25, 0.25, 0.25]], "starting_structure": "a calculated one from the Materials Project"}, "defect_in_r²SCAN": {"supercell_vectors_Å": [[-8.32, 0.0, 8.32], [0.0, 8.32, 8.32], [-8.32, 8.32, 0.0]], "the_16_nearest_atoms_from_the_guest_by_charge_Å": {"0": [["Si", 1.18, -1.15, -1.19], ["Si", -1.19, -1.15, 1.18], ["Si", 1.17, 1.21, 1.17], ["Si", -1.18, 1.21, -1.17], ["Ge", 2.72, -2.7, -0.01], ["Ge", -0.01, -2.7, 2.72], ["Ge", 0.01, -2.7, -2.73], ["Ge", -2.73, -2.7, 0.0], ["Ge", 2.72, 0.03, 2.71], ["Ge", -2.72, 0.04, 2.71], ["Ge", 2.72, 0.04, -2.72], ["Ge", -2.72, 0.02, -2.72], ["Ge", 2.71, 2.74, -0.02], ["Ge", -0.01, 2.74, 2.71], ["Ge", -2.71, 2.74, 0.01], ["Ge", 0.01, 2.74, -2.71]]}}}, "notes": {"on all the methods": ["Charges from +2 to −4 were calculated, in a supercell of 54 atoms whose images lie 11.8 Å apart. There, at one mean-value k-point, away from Γ, VASP relaxed 34 defect structures with PBEsol, and then, with r²SCAN, the best at each charge that the defect held. A relaxation stops, often at its first step in the second functional, once it is predicted to gain under 4 meV more in the first or 8 meV in the second (16 after its first step), and that gain is counted. One that runs out of steps may have up to 50 meV left. The size correction (after Kumagai and Oba) uses a static permittivity of 13.0. Of the structures in PBEsol, 8 began from random distortions, at charges of 0 and −1. Where PBEsol left other forms near the best there, the lowest few were relaxed in r²SCAN too. That stage found no clearly lower state that is counted.", "At a charge of 0, it has 4 Si at 2.04 Å, where Ge had 4 Si at 2.40 Å.", "An electron that might trap itself beside it wasn't sought.", "Only the nearest neighbours are listed, so longer bonds may be left out.", "Every value leaves out spin–orbit coupling, which in r²SCAN narrows the host's gap by 0.06 eV (7%).", "The host was relaxed with its symmetry kept. On a coarser k-mesh that both codes took, VASP's gap with the supercell's PAW files differs from our DFT code's in HSE06 by +0.009 eV (+0.9%), and in DD-RSH-CAM by +0.058 eV (+5.8%). The conduction-band bottom is set by our DFT code's gap, so depths below it from VASP's cells would change by as much against VASP's own.", "DD-RSH-CAM's share of exact exchange comes from the electronic permittivity in r²SCAN, and wasn't made self-consistent. Fitted to the screening in the random-phase approximation on r²SCAN's bands, its inverse range is 1.22 Å⁻¹.", "The search can still miss a lower structure. In 91 settled defects of a random sample, twelve further random starting structures at each charge that they held lowered the least energy at some Fermi level by over 0.1 eV in 11, in r²SCAN's first supercell. The median of those falls was 0.4 eV (17% of the gap), and the largest 1.9 eV. Counting unstable charges too, 27 of 424 states fell by over 0.1 eV. This record's values include no such further random structures.", "To scale any error here, 0.1 eV is 9.1% of this crystal's gap in HSE06. The tests and other runs of ours that the methods' notes cite mostly used earlier builds of the programs."], "on r²SCAN": ["Aligned by the mean electrostatic potential, HSE06's valence-band top lies 0.21 eV below r²SCAN's, and its conduction-band bottom 0.11 eV above r²SCAN's, whose gap is 0.78 eV with the supercell's settings. Unless it is said below, a deep level stays put while those edges move, so its depth changes by that edge's shift.", "With r²SCAN, VASP also relaxed the states that are stable or nearly so in a larger supercell, of 128 atoms whose images lie 15.7 Å apart, and corrected them likewise. That changed their energies by −0.25 eV at 0. In that cell they and the perfect crystal were last relaxed with four k-points in place of one, which by itself changed their energies by up to 0.01 eV. One more state was run in that cell, but at a charge of −1, a carrier that was held in the first cell didn't stay localised there by our test, which can be too strict, so its energy is less sure. The results include those changes, while the structures are the first cell's. Any other charge takes the change of the nearest one that was repeated. Counting from the valence-band top, the first cell alone gave no level in the gap. A still larger cell might move the formation energy by up to as much again, either way.", "The defect is neutral at every Fermi level, with no level in the gap. No negative state was found to be stable in the gap (though the crossing (0/−1) lies only 0.11 eV inside the conduction band).", "These energies put the crystal 14 meV per atom above its competing phases of other formulas, which is within the functional's error, so it is taken as level with them, which narrows the chemical potentials' range or fixes them.", "With the Fermi level at the valence-band top, the formation energy is 7.05 eV at a charge of −3 and 9.36 eV at −4. By these runs those charges are never stable, and in a larger cell the defect may not keep them.", "The chemical potentials rest on energies at 0 K in r²SCAN, by our DFT code, of the elements, the host and any competing phases, each relaxed within its symmetry and searched for lower magnetic states in small cells. Those phases were picked from lists of known and predicted crystals by earlier calculations and learned potentials' estimates, so one may have been missed. Unmeasured cells that seem to be only the host with a little of the guest weren't counted."], "on HSE06": ["Our DFT code then relaxed the perfect cell and five of the defect's structures in HSE06, on the same lattice. The perfect cell's atoms hardly moved. The valence-band top is the perfect cell's highest level, moved by HSE06's step from its k-point to the true top, and the gap of 1.1 eV is HSE06's by our DFT code.", "At each structure's end our DFT code searched for a lower electronic state, with the net spin free. The atoms were held in that search, so it can miss a state that is lower only once they have moved. For the states that count it found none more than 0.03 eV lower.", "With r²SCAN, VASP also relaxed the states that are stable or nearly so in a larger supercell, of 128 atoms whose images lie 15.7 Å apart, and corrected them likewise. That changed their energies by −0.25 eV at 0. In that cell they and the perfect crystal were last relaxed with four k-points in place of one, which by itself changed their energies by up to 0.01 eV. One more state was run in that cell, but at a charge of −1, a carrier that was held in the first cell didn't stay localised there by our test, which can be too strict, so its energy is less sure. HSE06 wasn't run in that cell, and its energies at those charges are given the same changes. Any other charge takes the change of the nearest one that was repeated.", "The defect is neutral at every Fermi level, with no level found in the gap. No positive state was found to be stable in the gap. No negative state was found to be stable in the gap (though the crossing (0/−1) lies only 0.16 eV inside the conduction band).", "Counting from the valence-band top, the study from r²SCAN's energies, in the same gap, has no level in the gap.", "The defect's own relaxation in HSE06 gained 0.00 eV at 0, 0.00 eV at −1, 0.01 eV at −2, 0.01 eV at −3 and 0.01 eV at −4."], "on DD-RSH-CAM": ["Our DFT code then relaxed the perfect cell and five of the defect's structures in DD-RSH-CAM, on the same lattice. The perfect cell's atoms hardly moved. The valence-band top is the perfect cell's highest level, moved by DD-RSH-CAM's step from its k-point to the true top, and the gap of 1.0 eV is DD-RSH-CAM's by our DFT code. DD-RSH-CAM's share of exact exchange falls from 100% at short range to 8% at long range, which is the inverse of the crystal's electronic permittivity, and is half way between at 0.4 Å.", "At each structure's end our DFT code searched for a lower electronic state, with the net spin free. The atoms were held in that search, so it can miss a state that is lower only once they have moved. For the states that count it found none more than 0.03 eV lower.", "With r²SCAN, VASP also relaxed the states that are stable or nearly so in a larger supercell, of 128 atoms whose images lie 15.7 Å apart, and corrected them likewise. That changed their energies by −0.25 eV at 0. In that cell they and the perfect crystal were last relaxed with four k-points in place of one, which by itself changed their energies by up to 0.01 eV. One more state was run in that cell, but at a charge of −1, a carrier that was held in the first cell didn't stay localised there by our test, which can be too strict, so its energy is less sure. DD-RSH-CAM wasn't run in that cell, and its energies at those charges are given the same changes. Any other charge takes the change of the nearest one that was repeated.", "The defect is neutral at every Fermi level, with no level found in the gap. No positive state was found to be stable in the gap. No negative state was found to be stable in the gap (though the crossing (0/−1) lies only 0.12 eV inside the conduction band).", "Counting from the valence-band top, the study from r²SCAN's energies, in HSE06's gap of 1.1 eV, has no level in the gap.", "The defect's own relaxation in DD-RSH-CAM gained 0.00 eV at 0, 0.00 eV at −1, 0.00 eV at −2, 0.01 eV at −3 and 0.01 eV at −4."]}, "run_times": ["HSE06 single point, with a search for lower states, in our DFT code (54 atoms): 17 s on one H200.", "HSE06 relaxation, with a search for lower states, in our DFT code (54 atoms): 9 s on one H200.", "HSE06 band edges of the host in our DFT code (2 atoms): 6 s on 16 vCPUs (AMD EPYC).", "HSE06 relaxation, with a search for lower states, in our DFT code, 5 runs (54 atoms): 132 to 603 s each on 8 vCPUs (AMD EPYC).", "DD-RSH-CAM single point, with a search for lower states, in our DFT code (54 atoms): 19 s on one H100.", "DD-RSH-CAM relaxation, with a search for lower states, in our DFT code (54 atoms): 12 s on one H200.", "DD-RSH-CAM band edges of the host in our DFT code (2 atoms): 13 s on 16 vCPUs (AMD EPYC).", "DD-RSH-CAM relaxation, with a search for lower states, in our DFT code, 5 runs (54 atoms): 219 to 1,196 s each on 8 vCPUs (AMD EPYC, Intel Xeon).", "HSE06 single point of a reference in our DFT code, 2 runs (2 to 4 atoms): 16 to 22 s each on 8 vCPUs (AMD EPYC).", "r²SCAN single point, with a search for lower states, in our DFT code, 2 runs (54 atoms): 26 to 42 s each on 8 vCPUs (AMD EPYC, Intel Xeon).", "r²SCAN single point of a reference in our DFT code, 2 runs (2 to 4 atoms): 4 s each on 8 vCPUs (AMD EPYC)."]}